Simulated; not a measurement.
{"formula": "EuAu", "space_group": "Pnma", "property": "relaxed structure and formation energy", "method": {"name": "r²SCAN", "program": "our DFT code", "known_error": "On alloys and other crystals with few anions or none in our tests, it missed measured formation enthalpies by 0.05 eV per atom and volumes by 1.5% on average. Its competing phases and elements may have used any of our builds. Put on one zero, their energies agreed within 0.13 meV per atom in nine of ten, but about one magnetic run in fifty ended in another state."}, "notes": ["A learned potential took the relaxation's first steps, and DFT finished it. No distortion of lower symmetry was looked for, except any that an order of spins or orbitals brings, so the crystal may be unstable against one.", "The values with spin–orbit coupling rest on a further run, with no atom moved and the spins started along c. All the others leave it out. In our tests on six compounds, our DFT code and VASP differed by 0.01 eV per atom on average in the coupling's effect on the formation energy.", "The hull is built from a list of measured and predicted phases of these elements, in the same method. Most of those were relaxed by a learned potential and then loosely by DFT, which in a few left the potential's cell as it was.", "In our tests the cohesive energies of 22 transition metals missed by 0.4 eV per atom on average, and a compound carries its elements' errors in proportion.", "The states at the Fermi level are averaged over about 0.1 eV.", "The formation energy is relative to distorted bcc Eu (antiferromagnetic in r²SCAN) and fcc Au.", "r²SCAN puts Eu's filled 4f levels too high, which narrows the gap of a compound of divalent Eu or closes it, and its volume can be 5% too small.", "r²SCAN can choose the wrong magnetic order in a metal."], "caution": "Some of these results are doubtful; see the notes after them.", "structure": {"cell": {"a": 7.697, "b": 4.707, "c": 5.986}, "sites": [["Eu", "4c", 0.1826, 0.25, 0.1392], ["Au", "4c", 0.0402, 0.25, 0.6433]], "relaxed_in": "r²SCAN", "before_relaxation": {"source": "a calculated one from the Materials Project", "space_group": "Pnma", "cell": {"a": 7.72, "b": 4.72, "c": 5.986}, "sites": [["Eu", "4c", 0.1829, 0.25, 0.1402], ["Au", "4c", 0.0398, 0.25, 0.6439]]}}, "values": {"formation_energy_eV_per_atom": -0.868, "energy_above_hull_meV_per_atom": 0, "cohesive_energy_eV_per_atom": 3.67, "band_gap_eV": 0.0, "states_at_fermi_level_per_eV_per_atom": 0.7, "unenhanced_sommerfeld_coefficient_mJ_per_K2_per_mol_of_atoms": 1.65, "density_g_per_cm3": 10.69, "volume_Å3_per_atom": 27.11, "magnetic_order": "ferromagnetic", "kind_of_order_is_decided_in_this_method": true, "net_moment_μB_per_formula_unit": 7.23, "formation_energy_with_spin_orbit_eV_per_atom": -0.88, "band_gap_with_spin_orbit_eV": 0.0, "states_at_fermi_level_with_spin_orbit_per_eV_per_atom": 1.0, "dimensions_of_bonding": 3, "is_polar": false, "nearest_neighbours_Å": {"Au–Au": 2.98, "Eu–Au": 3.16}, "neighbours": {"Eu": "7 Au at 3.16 to 3.23 Å", "Au": "2 Au at 2.98 Å and 7 Eu at 3.16 to 3.23 Å"}, "shortest_distances_of_other_pairs_Å": {"Eu–Eu": 3.95}, "lowest_mixture_of_other_formulas": [{"formula": "Eu5Au4", "space_group": "Pnma", "share_of_atoms": 0.562, "formation_energy_eV_per_atom": -0.801, "structure_is_by_analogy": true}, {"formula": "Eu3Au4", "space_group": "R-3", "share_of_atoms": 0.438, "formation_energy_eV_per_atom": -0.848, "structure_is_by_analogy": true}], "energy_above_that_mixture_meV_per_atom": -47}, "notes_on_the_results": {"notes": ["Another structure of this formula, one built by analogy with a form of SrAu, in space group P2_1/m, lies 1 meV per atom above the crystal, which counts as a tie, and has nearly the same volume.", "The relaxed crystal is itself among the listed phases, one from the Materials Project, and the Materials Project or the COD lists a sample in its space group.", "Spin–orbit coupling's change in the states at the Fermi level is so large that it may come from a sharp peak in the density of states, and is then unreliable."]}, "run_times": {"relaxation_and_ground_state": ["Our DFT code, r²SCAN single point, 8 runs (8 atoms, spin-polarised): from 21 s (54 k-points) to 38 s (200 k-points, light settings) on 4 vCPUs (AMD EPYC), summing to 3.9 min.", "Our DFT code, r²SCAN single point, 13 runs (spin-polarised): from 9 s (8 atoms, 200 k-points, light settings) to 57 s (32 atoms, 56 k-points, light settings) on 16 vCPUs (AMD EPYC), summing to 5.7 min.", "Our DFT code, r²SCAN relaxation, 2 runs (spin-polarised, 4 steps): 15 s (8 atoms, 180 k-points) and 57 s (16 atoms, 252 k-points) on 16 vCPUs (AMD EPYC).", "Our DFT code, r²SCAN single point with band energies (8 atoms, 504 k-points, bands at 180 k-points, spin-polarised): 27 s on 16 vCPUs (AMD EPYC).", "Our DFT code, r²SCAN single point with density of states (8 atoms, 108 k-points, 864-point k-mesh for the density of states, spin-polarised): 16 s on 16 vCPUs (AMD EPYC).", "Our DFT code, r²SCAN+SOC single point with density of states (8 atoms, 108 k-points, 864-point k-mesh for the density of states): 5.4 min on 16 vCPUs (AMD EPYC).", "Together these used 3.7 vCPU-hours."]}}